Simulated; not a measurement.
{"formula": "Cd3ZnO4", "space_group": "P-43m", "property": "Pockels effect", "method": {"name": "r²SCAN perturbation theory for χ⁽²⁾, the Raman tensors, the Born charges and the vibrations at Γ, in a clamped cell at 0 K and at low optical frequency", "program": "The DFT code, with our own scripts for combining those by Veithen, Gonze and Ghosez's formula", "known_error": "The error of these figures isn't known, since our tests against measurement counted no such run."}, "notes": ["A direction in square brackets is a lattice vector's.", "r²SCAN can make the gap of an oxide of Zn far too narrow and the electrons' response too large, as in our tests it made ZnO's d₃₃ three times what Zu et al. (arXiv:2304.14532) measured.", "The remaining notes are on the crystal's structure and ground state.", "The gap of an oxide of Zn, Cd, In or tetravalent Sn in r²SCAN is often half the real one."], "caution": "Some of these results are doubtful; see the notes after them.", "structure": {"cell": {"a": 4.935}, "sites": [["Cd", "3c", 0, 0.5, 0.5], ["Zn", "1a", 0, 0, 0], ["O", "4e", 0.2317, 0.2317, 0.2317]], "relaxed_in": "r²SCAN", "starting_structure": "a calculated one from the Alexandria database"}, "values": {"largest_r_pm_per_V": null, "largest_n3r_pm_per_V": null, "largest_n3r_over_the_permittivity_along_the_field_pm_per_V": null}, "ground_state": {"method": "r²SCAN", "program": "dft", "energy_above_hull_meV_per_atom": 85, "magnetic_order": "none"}, "notes_on_the_results": {"notes": ["This run failed a check, so its figures are only in these notes, as calculated, and aren't given as values. In r²SCAN the gap is only 0.20 eV, under our limit of 0.3 eV, below which a response of third order may be far off. In r²SCAN the least direct gap is only 0.20 eV, under our limit of 0.7 eV, below which a response of third order depends strongly on the gap, and may not be converged. In r²SCAN the least direct gap is only 0.20 eV, under our limit of 0.3 eV, below which the response to a field may not be converged.", "The electrons' response keeps r²SCAN's own gap, which is about 0.2 eV on its k-mesh, though a mesh can miss the band edges. The cell is clamped, as above its acoustic resonances, so the part that a piezoelectric strain adds is left out.", "r in pm/V, with its electrons' and its ions' parts in brackets, and x, y and z along a, b and c: r₄₁ = +12.9 (+19.0, −6.06), and symmetry gives the rest.", "The largest coefficient for any polarisation of the light and direction of the field is 14.9 pm/V, for light polarised along [111] and a field along [111]. The clamped permittivity along that field is 13.4.", "Of that coefficient, taken as positive, the electrons give +21.9 pm/V and the ions −6.99. The ions' largest part comes from the vibration at 348 cm⁻¹ (−6.06 pm/V, with its kinetic energy 86% on O).", "The electrons' refractive index n at low frequency is 2.823. A field E changes the refractive index n by −n³rE/2.", "The product n³r reaches 336 pm/V, for about the same light and field as r.", "The ratio of n³r to the clamped permittivity along the field reaches 25.1 pm/V, for about the same light and field as r.", "The remaining notes are on the crystal's structure and ground state.", "Another structure of this formula, one from Alexandria in space group Pmn2_1, lies 22 meV per atom below the crystal."]}, "run_times": {"this_property": ["r²SCAN DFPT Raman tensors and χ⁽²⁾ with their ground state (8 atoms, 5×5×5 k-mesh, 14×14×14 k-mesh for the density and further k-points of its own for the field's response): 3.0 min on 16 vCPUs (AMD EPYC).", "r²SCAN DFPT Γ-point phonons, permittivity and Born charges with their ground state (8 atoms, 500 k-points, 18×18×18 k-mesh for the density and further k-points of its own for the field's response): 44 s on 16 vCPUs (AMD EPYC).", "Together these used 61 vCPU-minutes."]}}